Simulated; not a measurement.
{"formula": "ZnSnP2", "space_group": "I-42d", "property": "the elastic constants, and the bulk, shear and Young's moduli, in a hybrid", "method": {"name": "small strains in a hybrid, starting from the crystal as relaxed in HSEsol", "program": "dft", "run_in": "HSEsol", "as_run": ["The DFT code strained the relaxed crystal in HSEsol. Its stresses are corrected for a coarse k-mesh by runs of r²SCAN."], "in_general": "The crystal is strained slightly along each independent direction, in the hybrid that relaxed it and its own magnetic order. Each cell's atoms are relaxed on a coarse k-mesh, and r²SCAN's change of stress on a fine one corrects for that, except in a magnetic or correlated insulator, or where a strain nearly closes r²SCAN's gap. The moduli are Hill's means at 0 K. The DFT code relaxes the crystal and each strained cell's atoms, and gives the stresses. Our own scripts combine them and fit the constants."}, "notes": ["The DFT code strained the relaxed crystal in HSEsol. Its stresses are corrected for a coarse k-mesh by runs of r²SCAN."], "structure": {"cell": {"a": 5.618, "c": 11.243}, "sites": [["Zn", "4a", 0, 0, 0], ["Sn", "4b", 0, 0, 0.5], ["P", "8d", 0.2307, 0.25, 0.125]], "relaxed_in": "HSEsol", "starting_structure": "a calculated one from the Materials Project"}, "values": {"bulk_modulus_in_GPa": 78, "shear_modulus_in_GPa": 44, "Young's_modulus_in_GPa": 112}, "notes_on_the_results": {"notes": ["Elastic constants in GPa (atoms relaxed under strains of about 1%, x along a and y in the plane of a and b): C₁₁ = 117, C₁₂ = 57.9, C₁₃ = 58.3, C₃₃ = 120, C₄₄ = 57.8, C₆₆ = 57.2.", "A polycrystal, by Hill's mean: bulk modulus 78.1 GPa, shear modulus 44.3 GPa, Young's modulus 112 GPa, Poisson's ratio 0.26.", "Held at the hybrid's lattice and not its own, and with its atoms relaxed, r²SCAN gives a bulk modulus of 80.1 GPa and a shear modulus of 44.2 GPa."]}, "run_times": {"this_calculation": ["r²SCAN relaxation in a fixed cell for the elastic constants, 3 runs (8 atoms, 5×5×5 k-mesh): from 15 s (3 steps) to 29 s (5 steps) on 4 vCPUs (AMD EPYC), summing to 72 s.", "r²SCAN relaxation in a fixed cell for the elastic constants, 2 runs (8 atoms, 5×5×5 k-mesh, 5 steps): 25 s each on 16 vCPUs (Intel Xeon).", "HSEsol relaxation in a fixed cell for the elastic constants, 4 runs (8 atoms, 32 k-points, 2 steps): 39 to 78 s each on 16 vCPUs, summing to 3.8 min.", "r²SCAN single point for the elastic constants, 8 runs (8 atoms): from 3 s (32 k-points) to 7 s (5×5×5 k-mesh) on 4 vCPUs (AMD EPYC), summing to 40 s.", "Together these used 82 vCPU-minutes."]}}